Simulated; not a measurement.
{"formula": "CsCr5S8", "space_group": "C2/m", "property": "a calculation that gave no result", "of": {"calculation": "magnetocrystalline anisotropy", "settings": {"functional": "r2SCAN", "self-consistent": false}}, "method": {"name": "magnetocrystalline anisotropy, for the crystal as relaxed in r²SCAN", "program": "dft"}, "notes": ["The remaining notes are on the crystal's structure and ground state.", "r²SCAN can choose the wrong magnetic order, or give one to a crystal that really has none."], "caution": "The crystal's structure or ground state is in some doubt; see the notes after the results.", "structure": {"cell": {"a": 18.07, "b": 3.516, "c": 8.819, "beta": 105.23}, "sites": [["Cs", "2a", 0, 0, 0], ["Cr", "2d", 0, 0.5, 0.5], ["Cr", "4i", 0.1617, 0, 0.4847], ["Cr", "4i", 0.2055, 0, 0.833], ["S", "4i", 0.0762, 0, 0.6494], ["S", "4i", 0.2597, 0, 0.3403], ["S", "4i", 0.3269, 0, 0.0164], ["S", "4i", 0.4106, 0, 0.6599]], "relaxed_in": "r²SCAN", "starting_structure": "a measured one from the Crystallography Open Database"}, "ground_state": {"method": "r²SCAN", "program": "dft", "energy_above_hull_meV_per_atom": 0, "magnetic_order": "antiferromagnetic"}, "notes_on_the_results": {"notes": ["The anisotropy is not settled, since the spins' response to spin–orbit coupling comes out unstable. An unstable response may be the method's fault, or the calculated collinear order may be no minimum.", "The remaining notes are on the crystal's structure and ground state.", "Learned potentials relaxed some other structures of this formula and put them higher, and DFT didn't calculate them, so one may still be lower.", "Without a U, the gap in r²SCAN of a compound with moments on an open d shell can be several times too narrow."]}, "run_times": {"this_calculation": ["r²SCAN single point with force-theorem magnetic anisotropy, stopped by an error, 3 runs (28 atoms, 40 k-points, spin-polarised): 96 s to 3.7 min each on 16 vCPUs (AMD EPYC), summing to 7.2 min."]}}